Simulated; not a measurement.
{"formula": "Ag2PtF8", "space_group": "C2/m", "property": "magnetic ordering temperature, exchange couplings and magnons", "method": {"name": "r²SCAN fit to collinear orders' energies, with a classical Monte Carlo", "program": "The DFT code and UppASD 6.0.2", "known_error": "Our tests had too few crystals with such spins to give its error."}, "notes": ["These values belong to the calculated collinear order, which may well not be the real one, and another order would have others.", "The couplings are from the energies of collinear orders, with the relaxed crystal held. 19 runs were made, in cells of up to 22 atoms. The k-meshes have 60 to 128 points.", "The Curie–Weiss temperature is much rougher than an ordering temperature, and can have the wrong sign where couplings compete.", "A coupling's neighbours are the number of such pairs that an atom of its first site has, on average.", "With the same couplings, quantum spins S would have mean-field and Curie–Weiss temperatures (S + 1)/S times as large as these classical ones.", "The values leave out spin–orbit coupling.", "The remaining notes are on the crystal's structure and ground state.", "r²SCAN can choose the wrong magnetic order, or give one to a crystal that really has none."], "caution": "Some of these results are doubtful; see the notes after them.", "structure": {"cell": {"a": 9.075, "b": 7.23, "c": 4.634, "beta": 83.16}, "sites": [["Ag", "4i", 0.3592, 0, 0.2701], ["Pt", "2a", 0, 0, 0], ["F", "4i", 0.126, 0, 0.3096], ["F", "4i", 0.415, 0, 0.754], ["F", "8j", 0.132, 0.1856, 0.809]], "relaxed_in": "r²SCAN", "starting_structure": "a calculated one from the Alexandria database"}, "values": {"neel_temperature_K": 22, "mean_field_temperature_K": 99, "curie_weiss_temperature_K": -101, "model_keeps_the_order": null, "magnon_bandwidth_meV": null, "mean_spins_with_what_they_induce_μB": {"Ag": 1.0}, "chief_couplings": [{"pair": "Ag–Ag", "distance_Å": 3.36, "neighbours": 1, "spins": "opposed", "J_meV": -12.7}, {"pair": "Ag–Ag", "distance_Å": 3.52, "neighbours": 1, "spins": "opposed", "J_meV": -12.8}, {"pair": "Ag–Ag", "distance_Å": 4.63, "neighbours": 2, "spins": "parallel", "J_meV": -0.8}, {"pair": "Ag–Ag", "distance_Å": 5.8, "neighbours": 4, "spins": "half opposed", "J_meV": -0.19}, {"pair": "Ag–Ag", "distance_Å": 6.61, "neighbours": 1, "spins": "parallel", "J_meV": -0.5}, {"pair": "Ag–Ag", "distance_Å": 7.26, "neighbours": 1, "spins": "parallel", "J_meV": 2.3}]}, "ground_state": {"method": "r²SCAN", "program": "dft", "energy_above_hull_meV_per_atom": 42, "magnetic_order": "antiferromagnetic"}, "notes_on_the_results": {"notes": ["They are fitted to E = −Σ J e·e over pairs of unit vectors, so a positive J favours parallel spins. There are 10 couplings, out to 7.3 Å, which take in those of longer bonds. Of the couplings, 4 are too small to tell from none, and taken as none. The fit misses the energies by 0.27 meV per spin, where those energies span 27 meV per spin. Divalent silver is like divalent copper, for which KCuF₃ came out over four times too warm, and it has hardly been tested here.", "All of one atom's couplings add up to: Ag +25.6 meV. In such a sum each counts as positive where it favours this order. In the model, parallel spins lie 26 meV per spin above this order, with the structure held.", "Cooled in UppASD, the model ends in a spiral or canted state, 0.02 meV per spin below this order. That gain is 0.1% of the cooled state's energy. In that state the Ag–Ag pairs at 5.80 Å that are parallel in this order have a mean cosine of −0.14, and the Ag–Ag pairs at 5.80 Å that are opposed in this order have a mean cosine of 0.00. The gain is under twice what the fit misses its own energies by, so it doesn't show which state is really lower.", "In a classical Monte Carlo (UppASD) the cooled state orders at 22 K, against 99 K in mean field. That state isn't the collinear order that was calculated, but is nearly level with it and has no net moment either, so its temperatures are taken for the crystal's. In one direction its order has next to no stiffness, since its layers or chains are hardly coupled or since couplings cancel, and a lone layer or chain of such spins never quite orders. So the Monte Carlo's figure is only an estimate: the temperature at which the order spreads across the finite sample that was simulated, or across one of its layers. Whether and where the real crystal orders would depend on its anisotropy and on quantum fluctuations, which are left out.", "The remaining notes are on the crystal's structure and ground state.", "Without a U, the gap in r²SCAN of a compound with moments on an open d shell can be several times too narrow."]}, "run_times": {"this_property": ["r²SCAN single point, 17 runs (22 atoms, spin-polarised): from 13 s (4×4×4 k-mesh) to 49 s (64 k-points) on 16 vCPUs, summing to 5.8 min.", "r²SCAN single point, 2 runs (11 atoms, 128 k-points, spin-polarised): 13 to 20 s each on 4 vCPUs (AMD EPYC).", "UppASD, classical Heisenberg Monte Carlo temperature scan with the model's ground state, 2 runs (4 spins and 20 couplings per cell, supercells of some thousands of spins): 99 s to 9.1 min each on 16 vCPUs (AMD EPYC).", "Together these used 4.4 vCPU-hours."]}}